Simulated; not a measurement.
{"formula": "Mn2Rh3Sb", "space_group": "P-3m1", "property": "relaxed structure and formation energy", "method": {"name": "r²SCAN", "program": "dft", "known_error": "On magnetic metals in our tests, it missed measured formation enthalpies by 0.08 eV per atom and volumes by 2% on average. Its competing phases and elements may have used any of our builds. Put on one zero, their energies agreed within 0.13 meV per atom in nine of ten, but about one magnetic run in fifty ended in another state."}, "notes": ["A learned potential took the relaxation's first steps, and DFT finished it. No distortion of lower symmetry was looked for, except any that an order of spins or orbitals brings, so the crystal may be unstable against one.", "The values with spin–orbit coupling rest on a further run, with no atom moved and the spins started along c. All the others leave it out.", "The hull is built from a list of measured and predicted phases of these elements, in the same method. Most of those were relaxed by a learned potential and then loosely by DFT, which in a few left the potential's cell as it was.", "In our tests the cohesive energies of 22 transition metals missed by 0.4 eV per atom on average, and a compound carries its elements' errors in proportion.", "The states at the Fermi level are averaged over about 0.1 eV.", "A label such as Rh1 counts that element's sites, in the structure's order.", "The formation energy is relative to antiferromagnetic δ-Mn (lower in r²SCAN than its usual form), fcc Rh and rhombohedral Sb.", "Our list of phases has no other structure of this formula, so none was compared.", "The magnetic orders were compared without spin–orbit coupling, which is strong on Rh, and can change which is lowest.", "r²SCAN can give a metal moments that are too large, or that the real one lacks, and can choose the wrong order.", "r²SCAN's large moments on Mn made several metals' volumes over 5% too large in our tests."], "values": {"formation_energy_eV_per_atom": -0.527, "energy_above_hull_meV_per_atom": 3, "cohesive_energy_eV_per_atom": 4.75, "band_gap_eV": 0.0, "states_at_fermi_level_per_eV_per_atom": 0.24, "unenhanced_sommerfeld_coefficient_mJ_per_K2_per_mol_of_atoms": 0.55, "density_g_per_cm3": 9.98, "volume_Å3_per_atom": 14.98, "magnetic_order": "ferromagnetic", "kind_of_order_is_decided_in_this_method": true, "net_moment_μB_per_formula_unit": 10.0, "formation_energy_with_spin_orbit_eV_per_atom": -0.52, "band_gap_with_spin_orbit_eV": 0.0, "states_at_fermi_level_with_spin_orbit_per_eV_per_atom": 0.25, "dimensions_of_bonding": 3, "is_polar": false, "nearest_neighbours_Å": {"Mn–Rh": 2.64, "Rh–Sb": 2.69}, "neighbours": {"Mn": "8 Rh at 2.64 to 2.76 Å, 3 Mn at 3.04 Å and 3 Sb at 3.14 Å", "Rh1": "6 Mn at 2.67 Å, 2 Sb at 2.70 Å and 6 Rh at 3.10 Å", "Rh2": "5 Mn (1 at 2.64, 3 at 2.70 and 1 at 2.76 Å), 3 Sb at 2.69 Å and 6 Rh (3 at 3.10 and 3 at 3.11 Å)", "Sb": "8 Rh (6 at 2.69 and 2 at 2.70 Å) and 6 Mn at 3.14 Å"}, "lowest_mixture_of_other_formulas": [{"formula": "Mn3Rh4Sb", "space_group": "I4/mmm", "share_of_atoms": 0.889, "formation_energy_eV_per_atom": -0.53, "structure_is_by_analogy": true}, {"formula": "RhSb", "space_group": "Pnma", "share_of_atoms": 0.111, "formation_energy_eV_per_atom": -0.524, "structure_is_from": "the Materials Project"}], "energy_above_that_mixture_meV_per_atom": 3}, "structure": {"cell": {"a": 4.384, "c": 5.401}, "sites": [["Mn", "2d", "1/3", "2/3", 0.156], ["Rh", "1a", 0, 0, 0], ["Rh", "2d", "1/3", "2/3", 0.6674], ["Sb", "1b", 0, 0, 0.5]], "relaxed_in": "r²SCAN", "before_relaxation": {"source": "a guess, made by putting other elements into another crystal's structure, and relaxing or resizing it with learned potentials", "space_group": "P-3m1", "cell": {"a": 4.394, "c": 5.378}, "sites": [["Mn", "2d", "1/3", "2/3", 0.1541], ["Rh", "1a", 0, 0, 0], ["Rh", "2d", "1/3", "2/3", 0.6628], ["Sb", "1b", 0, 0, 0.5]]}}, "notes_on_the_results": {"notes": ["The relaxed crystal is itself among the listed phases, one built by analogy with a form of Mg₂Rh₃Sb.", "Its electrons could fill whole bands, but these overlap the next by at least 1.89 eV."]}, "run_times": {"relaxation_and_ground_state": ["The learned potential PET-OMat, first guess at the structure, which DFT may not use (6 atoms): 8 s on 4 vCPUs (AMD EPYC).", "r²SCAN single point, 9 runs (spin-polarised): from 8 s (6 atoms, 135 k-points) to 27 s (6 atoms, 972 k-points) on 4 vCPUs (Intel Xeon), summing to 2.8 min.", "r²SCAN single point, 7 runs (spin-polarised): from 15 s (12 atoms, 256 k-points, light settings) to 42 s (12 atoms, 605 k-points) on 16 vCPUs (Intel Xeon), summing to 3.0 min.", "r²SCAN relaxation, 5 runs (spin-polarised): from 14 s (6 atoms, 525 k-points, 5 steps) to 46 s (12 atoms, 486 k-points, 4 steps) on 16 vCPUs (Intel Xeon), summing to 2.4 min.", "r²SCAN single point with band energies (6 atoms, 972 k-points, bands at 231 k-points, spin-polarised): 22 s on 16 vCPUs (Intel Xeon).", "r²SCAN single point with band energies, 5 runs (6 atoms, 972 k-points, spin-polarised): from 28 s (bands at 30 k-points) to 42 s (bands at 16 k-points) on 4 vCPUs (Intel Xeon), summing to 2.8 min.", "r²SCAN single point with density of states (6 atoms, 288 k-points, 2,304-point k-mesh for the density of states, spin-polarised): 13 s on 16 vCPUs (Intel Xeon).", "r²SCAN+SOC single point with density of states (6 atoms, 288 k-points, 2,304-point k-mesh for the density of states): 40 s on 16 vCPUs (Intel Xeon).", "Together these used 2.2 vCPU-hours."]}}